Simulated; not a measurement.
{"formula": "Zn2MoO4(SeO3)", "space_group": "P2_1", "property": "Seebeck coefficient against doping and temperature", "of": {"carriers": "holes"}, "method": {"name": "Boltzmann equation at a constant relaxation time, on r²SCAN's bands with spin–orbit coupling", "program": "The DFT code and BoltzTraP2 26.3.1", "known_error": "In our only tests with gaps over 1 eV in r²SCAN, on three oxides and TiCoSb, whose gaps reach 2.2 eV, it fell short of all 14 measured coefficients, typically by a third. Our checks add no k-points between the lines that a note describes, so a value can occasionally be off by several times what they show, above all where many bands cross near an edge, as in a supercell."}, "notes": ["Each mass is that of one parabolic band with as many holes and the same conductivity or Seebeck coefficient.", "The values without an axis are for grains of all orientations side by side. In so low a symmetry the axes are the conductivity's principal ones, which are found anew at each doping and temperature.", "While one sign of carrier conducts, the coefficient depends on how the relaxation time changes with energy, and not on its length. The second set of values has scattering in proportion to the density of states, which in doped crystals missed measurements by more, nearly always falling short, and sometimes had the wrong sign.", "Doping only moves the Fermi level in the static crystal's bands, which is crude at 10²¹ per cm³. Phonon drag and polarons are left out, and whether the crystal can be so doped or so heated isn't calculated.", "The remaining notes are on the crystal's structure and ground state.", "In a wide-gap oxide of Ti, V, Nb, Ta, Mo or W, the gap in r²SCAN is typically 0 to 15% below the measured edge of absorption, by our tests."], "caution": "Some of these results are doubtful; see the notes after them.", "structure": {"cell": {"a": 5.146, "b": 8.321, "c": 7.228, "beta": 98.66}, "sites": [["Zn", "2a", 0.0345, 0, 0.2726], ["Zn", "2a", 0.4394, 0.1767, 0.9853], ["Mo", "2a", 0.4272, 0.665, 0.4836], ["Se", "2a", 0.0391, 0.8783, 0.8854], ["O", "2a", 0.1664, 0.3426, 0.9512], ["O", "2a", 0.2043, 0.6993, 0.8799], ["O", "2a", 0.2206, 0.514, 0.5517], ["O", "2a", 0.2522, 0.846, 0.4498], ["O", "2a", 0.2594, 0.9773, 0.0489], ["O", "2a", 0.2946, 0.1869, 0.338], ["O", "2a", 0.478, 0.109, 0.7327]], "relaxed_in": "r²SCAN", "starting_structure": "a measured one from the Crystallography Open Database"}, "values": {"net_doping_per_cm3": [1e+18, 1e+19, 1e+20, 1e+21], "seebeck_coefficient_microvolt_per_K": {"300 K": [722, 524, 327, 144], "600 K": [793, 595, 396, 200], "900 K": [828, 629, 431, 232]}, "seebeck_coefficient_with_scattering_by_density_of_states_microvolt_per_K": {"300 K": [667, 469, 271, 77], "600 K": [744, 546, 348, 152], "900 K": [790, 591, 393, 196]}, "seebeck_coefficient_by_axis_microvolt_per_K": {"best conducting": {"300 K": [717, 519, 322, 137], "600 K": [784, 586, 387, 190], "900 K": [815, 617, 418, 219]}, "second": {"300 K": [728, 530, 333, 151], "600 K": [806, 607, 409, 214], "900 K": [847, 649, 451, 254]}, "third": {"300 K": [729, 531, 335, 157], "600 K": [801, 603, 404, 208], "900 K": [833, 635, 436, 238]}}, "conductivity_over_relaxation_time_1e18_per_ohm_m_s": {"300 K": [0.0054, 0.054, 0.53, 4.6], "600 K": [0.0033, 0.033, 0.33, 3.0], "900 K": [0.0022, 0.022, 0.22, 2.1]}, "conductivity_over_relaxation_time_by_axis_1e18_per_ohm_m_s": {"best conducting": {"300 K": [0.0091, 0.091, 0.9, 7.8], "600 K": [0.0053, 0.053, 0.53, 4.7], "900 K": [0.0034, 0.034, 0.34, 3.1]}, "second": {"300 K": [0.0035, 0.035, 0.35, 3.1], "600 K": [0.0023, 0.023, 0.23, 2.1], "900 K": [0.0017, 0.017, 0.17, 1.6]}, "third": {"300 K": [0.0034, 0.034, 0.34, 3.0], "600 K": [0.0023, 0.023, 0.23, 2.1], "900 K": [0.0016, 0.016, 0.16, 1.5]}}, "fermi_level_below_the_valence_band_top_eV": {"300 K": [-0.16, -0.1, -0.04, 0.04], "600 K": [-0.38, -0.26, -0.14, -0.01], "900 K": [-0.62, -0.44, -0.26, -0.08]}, "conductivity_mass_in_electron_masses": {"300 K": [5.3, 5.3, 5.3, 6.1], "600 K": [8.5, 8.5, 8.6, 9.6], "900 K": [13, 13, 13, 14]}, "seebeck_mass_in_electron_masses": {"300 K": [5.9, 5.9, 5.9, 5.8], "600 K": [5.1, 5.1, 5.1, 4.8], "900 K": [4.4, 4.4, 4.4, 4.2]}, "highest_power_factor_over_relaxation_time_1e10_W_per_m_K2_s": {"300 K": 9.8, "600 K": 12, "900 K": 11}, "doping_at_that_power_factor_per_cm3": {"300 K": 7e+20, "600 K": 1e+21, "900 K": 1e+21}, "seebeck_coefficient_at_that_power_factor_microvolt_per_K": {"300 K": 166, "600 K": 200, "900 K": 232}, "gap_of_these_bands_eV": 4.15}, "ground_state": {"method": "r²SCAN", "program": "dft", "energy_above_hull_meV_per_atom": 0, "magnetic_order": "none"}, "notes_on_the_results": {"notes": ["The holes are so heavy that they may hop rather than move in bands, which the calculation assumes.", "The bands have a gap of 4.15 eV, against a gap of 4.16 eV without spin–orbit coupling.", "Within 0.3 eV of their top, the valence bands have maxima at Γ (one valley), at the zone-boundary point k = (0, 0.5, 0) (one valley, 0.06 eV lower), at the zone-boundary point k = (0.5, 0.5, −0.5) (one valley, 0.10 eV lower), at a point near k = (0.15, 0, 0.02) (2 valleys, in one spin–orbit branch, 0.20 eV lower) and further off at other points. Here k is in the reciprocal axes of the conventional cell. Valleys with a barrier of under 15 meV between them count as one. Where the coupling parts the spins, a valley that is named for a point may lie beside it. Where two bands cross, the interpolation can make the crossing look like a valley.", "The sums count the calculated bands' states within 1.2 eV of the band edges, with BoltzTraP2's limit on the Fermi function's argument (fd._FD_XMAX) set to 60. For the second set, our script finds the mean squared velocity at each energy in bins of 0.005 meV, on up to eight randomly shifted k-meshes.", "BoltzTraP2 interpolated the bands from 280 k-points that symmetry leaves distinct, and misses further points near the edges by about 1 meV. The crystal's lattice planes lie up to 8.3 Å apart, so each k-point near a band edge was put on a line of 12 across the zone, at right angles to those planes. As a check, the sums were repeated with lines of half as many, and with a Fourier series that is smoother from one line to the next, each time with other random shifts. That changes the given tables of Seebeck coefficients and conductivities by 3% or less, with a coefficient's size taken as at least 86 μV/K and at most 500.", "The highest power factor is sought among the dopings of 10¹⁷ to 10²¹ per cm³ that give the coefficient the carriers' own sign, and leave the Fermi level within 0.5 eV of the gap. At 600 and 900 K it is still rising at one of those limits."]}, "run_times": {"this_property": ["r²SCAN+SOC single point with band energies, 2 runs (22 atoms, 36 k-points): 50 s (bands at 44 k-points) and 57 s (bands at 65 k-points) on 16 vCPUs (AMD EPYC).", "r²SCAN+SOC single point with band energies, 2 runs (22 atoms, 36 k-points): 2.3 min (bands at 104 k-points) and 2.3 min (bands at 105 k-points) on 16 vCPUs (Intel Xeon).", "BoltzTraP2, band interpolation and Boltzmann transport, 3 runs (22 atoms, 44 bands): from 57 s (280 irreducible k-points) to 78 s (150 irreducible k-points) on 4 vCPUs (Intel Xeon), summing to 3.5 min.", "BoltzTraP2, band interpolation and search for valleys (22 atoms, 44 bands, 77 irreducible k-points): 3 s on 4 vCPUs (AMD EPYC).", "Together these used 1.9 vCPU-hours."]}}